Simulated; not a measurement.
{"formula": "Y", "space_group": "P6_3/mmc", "property": "the elastic constants, and the bulk, shear and Young's moduli", "method": {"name": "small strains, starting from the crystal as relaxed in r²SCAN+rVV10", "program": "our DFT code", "run_in": "r²SCAN+rVV10", "as_run": ["Our DFT code strained the relaxed crystal, in r²SCAN+rVV10."], "in_general": "The cell is strained slightly along each independent direction, its atoms are relaxed, and the elastic constants are read from the stresses, in the ground state's own method and magnetic order. The moduli are Hill's means for a dense polycrystal at 0 K. They say how a perfect crystal gives at first, and nothing of when it yields or breaks. Our DFT code, VASP or ABINIT gives the forces and stresses, and our own scripts fit the constants to them. Outside our DFT code they also relax the atoms, and they correct VASP's stress for its cutoff."}, "notes": ["Our DFT code strained the relaxed crystal, in r²SCAN+rVV10."], "values": {"bulk_modulus_in_GPa": 42, "shear_modulus_in_GPa": 29, "Young's_modulus_in_GPa": 70}, "structure": {"cell": {"a": 3.626, "c": 5.85}, "sites": [["Y", "2c", "1/3", "2/3", 0.25]], "relaxed_in": "r²SCAN+rVV10", "starting_structure": "a measured one from the Crystallography Open Database"}, "notes_on_the_results": {"notes": ["Elastic constants in GPa (atoms relaxed under strains of about 2%, x along a and y in the plane of a and b): C₁₁ = 84.2, C₁₂ = 29.5, C₁₃ = 17.2, C₃₃ = 82.5, C₄₄ = 27.6.", "A polycrystal, by Hill's mean: bulk modulus 42.0 GPa, shear modulus 28.9 GPa, Young's modulus 70.4 GPa, Poisson's ratio 0.22."]}, "run_times": {"this_calculation": ["Our DFT code, r²SCAN+rVV10 relaxation in a fixed cell for the elastic constants, 5 runs (2 atoms, 7,406 k-points, spin-polarised): from 10 s (1 step) to 1.7 min (3 steps) on 16 vCPUs, summing to 3.8 min."]}}